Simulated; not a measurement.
{"formula": "Ba2BiScTi2O9", "space_group": "Cmmm", "property": "phonon spectrum", "method": {"name": "harmonic phonons by finite displacements in r²SCAN", "program": "Our DFT code for the forces and phonopy 4.13 for the interpolation, with our own scripts for the force constants and sums", "known_error": "In our tests of r²SCAN, 11 of 136 crystals with a measured structure had an imaginary mode, and in 7 crystals whose lowest mode was at 20i to 73i cm⁻¹, VASP's lay within 9 cm⁻¹ of it."}, "notes": ["The force constants are from frozen waves at 6 distinct wavevectors, on a superlattice that is at least 8 Å across.", "The LO–TO splitting is from Born charges and ε∞ found by perturbation theory in our DFT code with r²SCAN.", "The zone's boundary is listed only where a wave doubles the cell.", "The dispersion's lines are in the reciprocal axes of the conventional cell, and run from Γ up to the wave that doubles the primitive cell. A point with * is interpolated, which is least sure for the lowest branches, and can make a real mode imaginary. At ζ = 0 the longitudinal modes have their shift for that direction. On a superlattice under 10 Å across, a low mode with * can be off by half or more, as one was in our test of HfVGe.", "A negative frequency is an imaginary one.", "Wavevectors q are in the reciprocal axes of the conventional cell. After ≡ comes the shortest equivalent one.", "The vibrations are calculated without spin–orbit coupling, which can shift them with such heavy atoms.", "The remaining notes are on the crystal's structure and ground state.", "With spin–orbit coupling a gap in r²SCAN is usually too narrow, so it needn't be nearer the real one than the gap without."], "caution": "Some of these results are doubtful; see the notes after them.", "values": {"has_imaginary_modes": true, "most_imaginary_frequency_cm-1": -208, "most_imaginary_at": "Γ", "highest_frequency_cm-1": 807, "optical_frequencies_at_gamma_cm-1": [-208, -184, -157, -117, -82, -77, 66, 101, 103, 119, 128, 138, 143, 178, 180, 189, 197, 201, 223, 223, 231, 253, 259, 260, 275, 315, 320, 330, 352, 363, 418, 439, 459, 469, 472, 472, 507, 537, 565, 623, 726, 773], "frequencies_at_zone_boundary_cm-1": {"q = (1, 0, 0) ≡ (0, 1, 0)": [-204, -162, -142, -119, -67, 31, 65, 68, 70, 87, 103, 109, 110, 134, 153, 156, 183, 183, 187, 218, 219, 236, 244, 245, 249, 259, 279, 290, 293, 316, 323, 404, 436, 438, 449, 456, 458, 470, 470, 536, 566, 623, 675, 737, 775], "q = (1, 0, 1/2) ≡ (0, 1, 1/2)": [-200, -139, -116, -112, -99, -94, 103, 105, 117, 120, 120, 121, 146, 151, 154, 196, 210, 215, 228, 228, 244, 253, 298, 303, 309, 312, 359, 373, 385, 390, 394, 396, 405, 410, 421, 436, 479, 489, 509, 522, 542, 557, 733, 743, 805], "q = (0, 0, 1/2)": [-198, -98, -97, -97, -64, -55, 92, 107, 109, 114, 116, 118, 121, 128, 144, 156, 159, 171, 207, 252, 262, 277, 278, 313, 333, 334, 363, 364, 379, 386, 390, 393, 408, 413, 426, 438, 448, 506, 512, 523, 530, 555, 713, 760, 807], "q = (1/2, 1/2, 1/2)": [-185, -107, -95, -93, 36, 39, 74, 101, 102, 109, 110, 112, 118, 160, 167, 192, 209, 209, 238, 251, 252, 274, 274, 314, 325, 336, 356, 360, 384, 392, 404, 416, 420, 426, 430, 433, 460, 466, 509, 511, 518, 580, 751, 754, 789], "q = (1/2, 1/2, 0)": [-157, -132, -113, -70, -67, -16, 55, 95, 101, 101, 104, 124, 138, 148, 156, 160, 160, 166, 200, 209, 222, 230, 244, 251, 265, 272, 294, 303, 307, 308, 309, 343, 358, 456, 457, 468, 478, 480, 493, 506, 537, 623, 699, 726, 732]}, "dispersion_cm-1": {"(ζ, 0, 0)": {"ζ = 0": [-184, -160, -157, -117, -82, -77, 0, 0, 0, 101, 103, 111, 119, 133, 138, 143, 180, 189, 191, 201, 223, 223, 231, 253, 259, 260, 272, 315, 320, 328, 352, 363, 418, 439, 449, 469, 472, 472, 474, 507, 537, 623, 686, 726, 773], "ζ = 1/2*": [-157, -132, -110, -76, -67, 10, 47, 97, 100, 100, 101, 124, 132, 152, 155, 167, 169, 170, 189, 217, 223, 230, 245, 252, 253, 272, 290, 303, 308, 309, 317, 347, 353, 456, 457, 462, 478, 480, 503, 503, 536, 623, 700, 721, 737], "ζ = 1": [-204, -162, -142, -119, -67, 31, 65, 68, 70, 87, 103, 109, 110, 134, 153, 156, 183, 183, 187, 218, 219, 236, 244, 245, 249, 259, 279, 290, 293, 316, 323, 404, 436, 438, 449, 456, 458, 470, 470, 536, 566, 623, 675, 737, 775]}, "(0, ζ, 0)": {"ζ = 0": [-208, -184, -117, -82, -77, 0, 0, 0, 46, 66, 101, 103, 119, 128, 143, 156, 178, 189, 197, 201, 221, 223, 231, 253, 258, 260, 275, 315, 320, 330, 350, 363, 418, 435, 439, 459, 469, 472, 473, 537, 565, 623, 672, 741, 773], "ζ = 1/2*": [-206, -176, -127, -104, -71, 36, 36, 41, 72, 80, 97, 99, 118, 141, 142, 161, 168, 191, 193, 207, 216, 237, 238, 246, 253, 257, 277, 310, 316, 318, 322, 390, 427, 439, 440, 458, 466, 469, 472, 536, 566, 623, 673, 739, 774], "ζ = 1": [-204, -162, -142, -119, -67, 31, 65, 68, 70, 87, 103, 109, 110, 134, 153, 156, 183, 183, 187, 218, 219, 236, 244, 245, 249, 259, 279, 290, 293, 316, 323, 404, 436, 438, 449, 456, 458, 470, 470, 536, 566, 623, 675, 737, 775]}, "(0, 0, ζ)": {"ζ = 0": [-208, -157, -117, -88, -82, 0, 0, 0, 66, 101, 103, 119, 128, 138, 141, 178, 180, 189, 197, 199, 201, 223, 231, 253, 259, 260, 275, 315, 320, 330, 352, 363, 418, 439, 439, 459, 472, 472, 507, 514, 537, 565, 713, 726, 773], "ζ = 1/4*": [-195, -122, -90, -71, -22, 50, 73, 92, 108, 111, 114, 116, 127, 148, 149, 168, 169, 173, 187, 222, 239, 245, 264, 264, 309, 313, 315, 338, 340, 342, 364, 370, 417, 440, 448, 452, 453, 469, 509, 526, 531, 560, 714, 741, 788], "ζ = 1/2": [-198, -98, -97, -97, -64, -55, 92, 107, 109, 114, 116, 118, 121, 128, 144, 156, 159, 171, 207, 252, 262, 277, 278, 313, 333, 334, 363, 364, 379, 386, 390, 393, 408, 413, 426, 438, 448, 506, 512, 523, 530, 555, 713, 760, 807]}}, "density_of_states": {"bin_width_cm-1": 50, "percent_of_modes": [1, 5, 13, 9, 9, 9, 8, 7, 7, 8, 5, 2, 1, 0, 4, 2, 0], "percent_imaginary": 11.0}, "mean_frequency_cm-1": null, "zero_point_energy_meV_per_atom": null, "vibrational_entropy_J_per_K_mol_atoms": null, "isochoric_heat_capacity_J_per_K_mol_atoms": null}, "structure": {"cell": {"a": 5.712, "b": 16.889, "c": 4.007}, "sites": [["Ba", "4i", 0, 0.3331, 0], ["Bi", "2a", 0, 0, 0], ["Sc", "2c", 0.5, 0, 0.5], ["Ti", "4j", 0, 0.1659, 0.5], ["O", "2b", 0.5, 0, 0], ["O", "4f", 0.25, 0.25, 0.5], ["O", "4i", 0, 0.1631, 0], ["O", "8q", 0.2294, 0.0831, 0.5]], "relaxed_in": "r²SCAN", "starting_structure": "a calculated one from the Alexandria database"}, "ground_state": {"method": "r²SCAN", "program": "our DFT code", "energy_above_hull_meV_per_atom": 87, "magnetic_order": "none"}, "notes_on_the_results": {"notes": ["There are imaginary modes at 6 of the 6 wavevectors that were calculated. The lowest calculated mode is 208i cm⁻¹ at Γ. It has 75% of its kinetic energy on O and 25% on Bi, and moves the atoms mostly along a. O moves furthest. So the crystal would distort at 0 K, unless zero-point motion prevents it. Heat can make such a structure stable, which harmonic phonons can't show.", "The optical frequencies at Γ are without the shift of the longitudinal modes, which takes none above the highest.", "The sums over the modes don't count as values, since they need every mode to be real. With every imaginary mode, which is 11.0% of all, taken as a real one of the same size, the sums over the zone give a mean frequency of 297 cm⁻¹, a zero-point energy of 55.3 meV per atom, and at 298 K an entropy of 24.3 and a heat capacity of 20.4 J/(K·mol of atoms). The lowest gap in the spectrum runs from 623 to 672 cm⁻¹.", "The remaining notes are on the crystal's structure and ground state.", "Without spin–orbit coupling, a wide gap in r²SCAN of an oxide of Bi is typically within about 10% of the measured edge of absorption."]}, "run_times": {"this_property": ["Our DFT code, r²SCAN single point, 21 runs (15 atoms, 96 k-points): 23 to 72 s each on 4 vCPUs (Intel Xeon), summing to 18 min.", "Our DFT code, r²SCAN single point, 54 runs (30 atoms, 48 k-points): 16 to 61 s each on 16 vCPUs, summing to 28 min.", "Our DFT code, r²SCAN DFPT permittivity and Born charges with their ground state (15 atoms, 80 k-points, further k-points of its own for the field's response): 32 s on 16 vCPUs (Intel Xeon).", "phonopy, phonon spectrum and thermal properties from given force constants (15 atoms): 5 s on 4 vCPUs (AMD EPYC).", "phonopy, phonon density of states from given force constants (15 atoms): 3 s on 4 vCPUs (AMD EPYC).", "phonopy, phonon dispersion from given force constants (15 atoms): 2 s on 4 vCPUs (AMD EPYC).", "Together these used 8.8 vCPU-hours."]}}